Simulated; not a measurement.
{"formula": "Ce2(C3H2O6)3·6H2O", "space_group": "R32", "property": "electric field gradients and quadrupole couplings", "method": {"name": "r²SCAN+rVV10", "program": "dft", "known_error": "In our tests on 74 crystals, none a known magnet or with a U, 83 quadrupole couplings lay typically 10% from the measured ones, but small ones can be far off, and in four salts with nearly degenerate d orbitals Fe's Mössbauer splittings were mostly 1.6 to 3 times too large."}, "notes": ["The gradients are for atoms at rest. Vzz is the tensor's principal value of largest size. A coupling is the size of eQVzz/h, for the isotope's tabulated quadrupole moment Q (Stone, IAEA, INDC(NDS)-0833, 2021). A site's number counts its element's sites in the structure's order.", "Spin–orbit coupling is left out, which can move the gradients at and beside Ce. In our tests it moved some heavy elements' by next to nothing, and Bi's in Bi₂Se₃ by over half.", "The gradients are those of the magnetic state, whose order, uneven filling of the orbitals or slight distortion can give a site a gradient or an asymmetry that the structure's symmetry forbids. Where it makes a site's atoms differ, the largest is given. An NQR line leaves out the hyperfine field of that order, which would split it.", "Our tests had no ²H. Where water or a CH₃, NH₃ or NH₄ group turns, a measured coupling is an average, and can be far smaller.", "The remaining notes are on the crystal's structure and ground state.", "r²SCAN leaves the 4f electron of trivalent Ce at the Fermi level, which can make an insulator a metal. A partly filled 4f shell has several states in r²SCAN, and a calculation can end in one that is up to 0.1 eV per atom above the lowest.", "r²SCAN+rVV10 can choose the wrong magnetic order, or give one to a crystal that really has none."], "caution": "Some of these results are doubtful; see the notes after them.", "structure": {"cell": {"a": 9.699, "c": 20.828}, "sites": [["Ce", "6c", 0, 0, 0.2284], ["H", "18f", 0.0243, 0.8326, 0.6466], ["H", "18f", 0.0922, 0.8434, 0.8749], ["H", "18f", 0.0712, 0.5715, 0.785], ["C", "9d", 0.4625, 0, 0], ["C", "18f", 0.0198, 0.3082, 0.3923], ["O", "18f", 0.0084, 0.8267, 0.1451], ["O", "18f", 0.0356, 0.2744, 0.7606], ["O", "18f", 0.0568, 0.492, 0.2674], ["O", "18f", 0.058, 0.8577, 0.3187]], "relaxed_in": "r²SCAN+rVV10", "starting_structure": "a measured one from the Crystallography Open Database"}, "values": {"sites": {"Ce": {"Vzz_1e21_V_per_m2": null}, "H1": {"Vzz_1e21_V_per_m2": 2.53, "asymmetry": 0.19, "isotope": "2H", "quadrupole_coupling_size_MHz": 0.175, "highest_NQR_line_MHz": 0.14}, "H2": {"Vzz_1e21_V_per_m2": 3.71, "asymmetry": 0.12, "isotope": "2H", "quadrupole_coupling_size_MHz": 0.256, "highest_NQR_line_MHz": 0.2}, "H3": {"Vzz_1e21_V_per_m2": 3.14, "asymmetry": 0.15, "isotope": "2H", "quadrupole_coupling_size_MHz": 0.217, "highest_NQR_line_MHz": 0.171}, "C1": {"Vzz_1e21_V_per_m2": -3.26, "asymmetry": 0.82}, "C2": {"Vzz_1e21_V_per_m2": 3.69, "asymmetry": 0.25}, "O1": {"Vzz_1e21_V_per_m2": -14.2, "asymmetry": 0.72, "Vzz_axis": "at 90° to the line to its nearest atom, an H", "isotope": "17O", "quadrupole_coupling_size_MHz": 8.81, "highest_NQR_line_MHz": 2.44}, "O2": {"Vzz_1e21_V_per_m2": -12.5, "asymmetry": 0.61, "Vzz_axis": "at 89° to its shortest bond (to C)", "isotope": "17O", "quadrupole_coupling_size_MHz": 7.75, "highest_NQR_line_MHz": 2.19}, "O3": {"Vzz_1e21_V_per_m2": -11.6, "asymmetry": 0.67, "Vzz_axis": "at 90° to its shortest bond (to C)", "isotope": "17O", "quadrupole_coupling_size_MHz": 7.18, "highest_NQR_line_MHz": 2.01}, "O4": {"Vzz_1e21_V_per_m2": 15.6, "asymmetry": 0.89, "Vzz_axis": "at right angles to c", "isotope": "17O", "quadrupole_coupling_size_MHz": 9.63, "highest_NQR_line_MHz": 2.59}}}, "ground_state": {"method": "r²SCAN+rVV10", "program": "dft", "energy_above_hull_meV_per_atom": 72, "magnetic_order": "antiferromagnetic", "kind_of_order_is_decided_in_this_method": false}, "notes_on_the_results": {"notes": ["In 10²¹ V/m², Vzz comes out as −3.94 (asymmetry 0.00) at Ce. That isn't given as a value, since the f shell may be partly filled, and this calculation can't be relied on for which of its orbitals are filled.", "By Löwdin's projections, O1's p orbital along the axis of Vzz holds 1.93 electrons, and the two across it 1.56 each on average; O2's p orbital along the axis of Vzz holds 1.80 electrons, and the two across it 1.51 each on average; O4's p orbital along the axis of Vzz holds 1.34 electrons, and the two across it 1.77 each on average. These counts move charge from anions to cations, so they compare only between sites with like neighbours, and to about 0.03 electron. In our tests such counts followed large changes of a gradient, but not always those of about 10%.", "Where the asymmetry is near 1, Vzz's sign and axis say little.", "The remaining notes are on the crystal's structure and ground state.", "The magnetic order is undecided, since the states that were compared may fill their orbitals differently.", "Beside the open 4f shell of trivalent Ce, the gap in r²SCAN+rVV10 usually opens at the 4f levels, and one of this size was typically a third of HSE06's in our tests."]}, "run_times": {"this_property": ["r²SCAN+rVV10 single point with electric field gradients (53 atoms, 80 k-points, spin-polarised): 4.4 min on 16 vCPUs (AMD EPYC).", "r²SCAN+rVV10 single point (53 atoms, 80 k-points, spin-polarised): 4.5 min on 16 vCPUs (AMD EPYC).", "Together these used 2.4 vCPU-hours."]}}